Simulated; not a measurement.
{"formula": "K2PtCl4", "space_group": "P4/mmm", "property": "barrier to an ion's migration", "of": {"ion": "Cl", "charge": -1, "mechanism": "interstitial", "path": "the easiest"}, "method": {"name": "HSE06 in a supercell, on paths from nudged elastic bands in the learned potential PET-OMat", "program": "The DFT code, with UPET 0.3.1 and ASE 3.30 for the paths", "known_error": "In our tests on 21 barriers of charged defects in insulators, nearly all of them vacancies, HSE06 missed the measured one by 0.16 eV on average and was too low in 17, where r²SCAN missed by 0.13 eV."}, "notes": ["The barrier is the least energy, above the lowest form of one isolated interstitial, at which the hops that were found join into an endless path. The energy to make the interstitial, its binding to other defects, and zero-point motion are left out.", "The potential's own figures, the hops' lengths and the size corrections come from structures that the learned potential PET-OMat relaxed and DFT didn't. The potential was trained on PBE, and has no notion of charge.", "Each energy has its own size correction, for the strain between the defect and its periodic copies, which the potential finds in a cell of 224 atoms.", "HSE06 samples the supercell's whole zone with one special k-point.", "Within one search, any second potential only recalculates the energies, with no atom moved, and its figures aren't given here.", "The search follows a limited number of forms and hops, and can miss a lower path.", "Fixed settings of the search for hops, unless a run says otherwise: BFGS relaxes the defect's forms to 0.015 eV/Å or for 150 steps, whichever comes first. Each hop is first relaxed halfway along, in up to 5 of the roomiest ways past the atoms in between. Only hops that may bear on a barrier, and a few more, get a band, by one of those ways. Another way gets one only if its middle lies below that band's top, so a lower way can be missed. A band starts with 5 to 9 images between its ends, and has springs of 1 eV/Å² and the improved tangent. FIRE moves it to 0.3 eV/Å or for 25 steps, and then, with its top image climbing and looser limits for the others, to 0.04 eV/Å or for 80 steps. A band that passes a resting place is split there. A top image that hasn't settled is then moved on its own, by BFGS. A hop is given up if its ends relax to other places, if over 0.12 eV/Å is left on its top image, or if an atom jumps over 2.2 Å between images. In a larger cell BFGS relaxes each form and saddle to 0.01 eV/Å or for 110 steps, with a saddle kept from moving along its unstable mode, or along its band if none is found. It counts as lost there if its fastest atom's distance to one of its 4 nearest neighbours changes by over 0.3 Å. Any band still running 120 minutes into the search is stopped, and so is any relaxation at 180 minutes.", "Fixed settings of the denser bands in PET-OMat: up to 12 hops that still have no saddle, and may decide the easiest path or the barrier that was asked for, get such bands from two starts, and keep the lower. Those have 7 to 35 images between their ends, whatever number the run has set, and springs of 5 eV/Å². FIRE moves them whole for up to 250 steps, and only then do their top images climb, by BFGS. They are given up 220 minutes into the search, and in this potential the search's other two limits on time are 180 minutes longer than usual.", "Fixed settings of DFT's correction of a hop: it takes up to 10 quasi-Newton steps, which start from the potential's force constants and move no atom over 0.2 Å. They end once the next is predicted to change the energy by under 0.02 eV, or 0.06 after the last that is allowed, and that change is added. A saddle whose first forces reach 0.15 eV/Å (rms) is also tested by a step off it, if any step is left. HSE06 takes its own such steps after the semilocal functional's, from that one's geometry and force constants wherever it has settled the cell.", "The values leave out spin–orbit coupling.", "The remaining notes are on the crystal's structure and ground state.", "In our tests on compounds of Rh, Ir, Pd, Pt or Au with oxygen or a halogen, the gap in r²SCAN+rVV10 was typically 30 to 50% narrower than HSE06's, which may itself be too wide.", "With spin–orbit coupling a gap in r²SCAN+rVV10 is usually too narrow, so it needn't be nearer the real one than the gap without."], "structure": {"cell": {"a": 6.958, "c": 4.045}, "sites": [["K", "2e", 0, 0.5, 0.5], ["Pt", "1a", 0, 0, 0], ["Cl", "4j", 0.2351, 0.2351, 0]], "relaxed_in": "r²SCAN+rVV10", "starting_structure": "a measured one from the Crystallography Open Database"}, "values": {"barrier_eV": 0.96, "path_crosses_the_crystal": "along c", "hops_calculated_in_DFT": [{"between": "form A and form A", "length_Å": 4.04, "direction": "along c", "saddle_above_the_lowest_form_eV": 0.96}], "neighbours_of_the_moving_ion": {"at_the_limiting_saddle": "8 K at 3.92 Å and 4 Cl at 2.89 Å", "nearest_other_atom_there": "Cl at 4.79 Å", "nearest_K_there_had_they_not_moved": "4.02 Å"}, "size_correction_in_the_barrier_eV": -0.08, "by_the_learned_potential_alone": {"barrier_eV": 0.73, "energies_along_the_limiting_hop_without_size_correction_eV": [0.0, 0.12, 0.4, 0.67, 0.81, 0.7, 0.43, 0.14, 0.0], "limiting_hop_bows_by_Å": 0.0}}, "ground_state": {"method": "r²SCAN+rVV10", "program": "dft", "energy_above_hull_meV_per_atom": 16, "magnetic_order": "none"}, "notes_on_the_results": {"notes": ["The supercell has 56 atoms and repeats every 12.7 Å, with the crystal's lattice held. The interstitial is made by adding Cl⁻, against a uniform background charge, so no polaron goes with it. The lattice is r²SCAN+rVV10's, and HSE06's own could give another barrier. Nothing is added to HSE06 for the dispersion forces that the ground state's method has. PET-MAD was tried first, but didn't reach the saddle of a hop that might decide the barrier. The potential has no notion of charge, so its own energies may be those of another charge.", "As the potential relaxes it, without DFT, the interstitial can rest in several forms. Form A is at (0.50, 0.50, 0.50), with 4 K at 3.14 Å and 8 Cl at 3.45 Å. Form B, which is 0.24 eV higher, is at (0.00, 0.00, 0.50), with 2 Pt at 2.47 Å, 4 K at 3.32 Å and 8 Cl at 3.33 Å.", "For comparison, r²SCAN+rVV10 by the DFT code puts the limiting saddle 0.94 eV above the same form of the interstitial, with the same correction for the cell's size, where HSE06 has 0.96. r²SCAN+rVV10's forces were already small for the interstitial and the saddle, which it left as the potential had relaxed them.", "On the interstitial as the potential had relaxed it, HSE06 found forces of 0.08 eV/Å (rms), and took 1 step, which moved atoms by up to 0.05 Å. On the saddle as the potential had relaxed it, HSE06 found forces of 0.10 eV/Å (rms), and took 1 step, which moved atoms by up to 0.07 Å.", "Of 7 candidate hops, the potential has a finished band for 5. With no correction for the cell's size, it has the limiting hop's top at 0.81 eV. The lowest hops that this calculation left to the potential are one from form A to form B, in which 2 atoms move together, by 3.30 and 3.07 Å, with its top at 1.49 eV; one from form A to form B, of 4.92 Å along ⟨110⟩, at 1.68 eV. Those with no finished band include one from form B to form B, in which 2 atoms move, by 3.08 and 3.07 Å, whose roughly relaxed middle lies at 1.60 eV."]}, "run_times": {"this_property": ["HSE06 single point, 5 runs: from 7 s (7 atoms, 45 k-points) to 61 s (57 atoms, 1 k-point, charged cell) on 16 vCPUs (AMD EPYC), summing to 3.6 min.", "The learned potential PET-MAD, relaxations and nudged elastic bands for an interstitial's hops, then single points of the smaller cell in PET-OMat (57 atoms, at least 4 paths, minima and saddles relaxed again with 225 atoms): 33 min on 16 vCPUs (AMD EPYC).", "The learned potential PET-OMat, relaxations and nudged elastic bands for an interstitial's hops, then single points of the smaller cell in PET-MAD (57 atoms, at least 5 paths, minima and saddles relaxed again with 225 atoms): 31 min on 16 vCPUs (AMD EPYC).", "The learned potential PET-OMat, finite-difference Hessian to precondition DFT's steps, 2 runs (57 atoms): 28 to 31 s each on 4 vCPUs (AMD EPYC).", "r²SCAN+rVV10 single point, 2 runs (57 atoms, 1 k-point, charged cell): 26 to 27 s each on 4 vCPUs (AMD EPYC).", "Together these used 18 vCPU-hours."]}}